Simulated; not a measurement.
{"series": "CH3C(O)NC* → CH3CO* + CN*, on the clean faces of conductors", "what_changes": "the face", "about": "These values are gathered from the members' own records, and the series may have further members that aren't given here. A pair of members is compared in the methods that have both. The methods disagree on it if two put it in opposite orders, each by more than any stated margin, and it's otherwise too close to tell if one is within that margin. Signs are counted likewise. A percentage is null where the mean size is within the margin. Agreement between methods doesn't show that they're right.", "quantities": [{"quantity": "the reaction's energy, in eV", "methods_and_checks": ["Plane-wave PAW DFT. rev-vdW-DF2 made the structures and vibrations, from starts that learned potentials proposed, and r²SCAN+rVV10, optB88-vdW and RPBE are single points on those structures. optB88-vdW is close kin to rev-vdW-DF2, so their agreement shows little, and RPBE has no dispersion, so it binds large fragments too weakly. A star marks what is adsorbed. Each fragment is alone in its cell on a clean face, where a film that grows is crowded and rough. Energies are electronic, with no zero-point energy unless they say so. Against 9 binding energies of H, O and small molecules on Ru, Rh and Ir, derived from measurements, the mean absolute error was 0.33 eV (29% of the mean size) in rev-vdW-DF2, 0.49 (43%) in r²SCAN+rVV10, 0.33 (29%) in optB88-vdW and 0.29 (25%) in RPBE. In rev-vdW-DF2, all of them were too strong. RPBE's error is mostly that of NH₃ and two alkanes, which it binds too weakly or not at all. In rev-vdW-DF2, 7 differences between them of over 0.2 eV (0.61 on average) were 25% off, and 100% had the right sign. So rev-vdW-DF2 missed our pass mark (0.2 eV and 25%, with differences under 50% off and 85% right in sign). Trends between faces are barely tested. No measured case had a halogen, a precursor or a large ligand, or was on Mo or a compound."], "members": [{"member": "Cu(111)", "rev-vdW-DF2": 0.49, "r²SCAN+rVV10": 0.39, "optB88-vdW": 0.41, "RPBE": 0.48}, {"member": "Ir(111)", "rev-vdW-DF2": 0.36, "r²SCAN+rVV10": 0.21, "optB88-vdW": 0.3, "RPBE": 0.4}, {"member": "Rh(111)", "rev-vdW-DF2": 0.38, "r²SCAN+rVV10": 0.23, "optB88-vdW": 0.35, "RPBE": 0.52}, {"member": "Ru(0001)", "rev-vdW-DF2": 0.11, "r²SCAN+rVV10": 0.03, "optB88-vdW": 0.11, "RPBE": 0.25}], "agreement": {"margin": 0.05, "all methods but RPBE": {"on_each_member's_sign": {"agree": 3, "disagree": 0, "too_close_to_tell": 1}, "on_each_pair's_order": {"agree": 5, "disagree": 0, "too_close_to_tell": 1}}, "all methods": {"on_each_member's_sign": {"agree": 3, "disagree": 0, "too_close_to_tell": 1}, "on_each_pair's_order": {"agree": 4, "disagree": 0, "too_close_to_tell": 2}}, "r²SCAN+rVV10 against rev-vdW-DF2": {"on_each_member's_sign": {"agree": 3, "disagree": 0, "too_close_to_tell": 1}, "on_each_pair's_order": {"agree": 5, "disagree": 0, "too_close_to_tell": 1}, "mean_difference": -0.12, "mean_absolute_difference_as_percent_of_the_mean_size": 35.8, "mean_absolute_difference_in_changes_between_members_as_percent_of_their_mean_size": 22.4}, "optB88-vdW against rev-vdW-DF2": {"on_each_member's_sign": {"agree": 4, "disagree": 0}, "on_each_pair's_order": {"agree": 5, "disagree": 0, "too_close_to_tell": 1}, "mean_difference": -0.0425, "mean_absolute_difference_as_percent_of_the_mean_size": 12.7, "mean_absolute_difference_in_changes_between_members_as_percent_of_their_mean_size": 23.3}, "RPBE against rev-vdW-DF2": {"on_each_member's_sign": {"agree": 4, "disagree": 0}, "on_each_pair's_order": {"agree": 4, "disagree": 0, "too_close_to_tell": 2}, "mean_difference": 0.0775, "mean_absolute_difference_as_percent_of_the_mean_size": 24.6, "mean_absolute_difference_in_changes_between_members_as_percent_of_their_mean_size": 47.4}}}, {"quantity": "the barrier, as the rise from the reactants to the highest of them, the top and the products, in eV", "methods_and_checks": ["Plane-wave PAW DFT. rev-vdW-DF2 made the structures and vibrations, from starts that learned potentials proposed, and r²SCAN+rVV10, optB88-vdW and RPBE are single points on those structures. optB88-vdW is close kin to rev-vdW-DF2, so their agreement shows little, and RPBE has no dispersion, so it binds large fragments too weakly. A star marks what is adsorbed. Each fragment is alone in its cell on a clean face, where a film that grows is crowded and rough. Energies are electronic, with no zero-point energy unless they say so. Against 15 barriers of small molecules on Ru, Rh, Ir and NiAl, derived from measurements (three are those of functionals that match molecular beams, one of them RPBE), the mean absolute error was 0.41 eV (46% of the mean size) in rev-vdW-DF2, 0.50 (55%) in r²SCAN+rVV10, 0.35 (39%) in optB88-vdW and 0.16 (18%) in RPBE. On average rev-vdW-DF2 put the 7 from the gas 0.56 eV (77%) too low, the 5 splittings on the surface 0.29 eV (31%) too low and the 3 recombinations 0.28 eV (22%) too high. In rev-vdW-DF2, 29 differences between them of over 0.2 eV (0.87 on average) were 58% off, and 86% had the right sign. So rev-vdW-DF2 missed our pass mark (0.2 eV and 25%, with differences under 50% off and 85% right in sign). RPBE met it. Trends between faces are barely tested. No measured case had a halogen, a precursor or a large ligand, or was on Mo or a silicide."], "members": [{"member": "Cu(111)", "rev-vdW-DF2": 1.19, "r²SCAN+rVV10": 1.16, "optB88-vdW": 1.15, "RPBE": 1.43}, {"member": "Ir(111)", "rev-vdW-DF2": 1.06, "r²SCAN+rVV10": 1.05, "optB88-vdW": 1.1, "RPBE": 1.35}, {"member": "Rh(111)", "rev-vdW-DF2": 1.03, "r²SCAN+rVV10": 1.02, "optB88-vdW": 1.04, "RPBE": 1.33}, {"member": "Ru(0001)", "rev-vdW-DF2": 0.93, "r²SCAN+rVV10": 0.86, "optB88-vdW": 0.99, "RPBE": 1.29}], "agreement": {"margin": 0.05, "all methods but RPBE": {"on_each_member's_sign": {"agree": 4, "disagree": 0}, "on_each_pair's_order": {"agree": 3, "disagree": 0, "too_close_to_tell": 3}}, "all methods": {"on_each_member's_sign": {"agree": 4, "disagree": 0}, "on_each_pair's_order": {"agree": 3, "disagree": 0, "too_close_to_tell": 3}}, "r²SCAN+rVV10 against rev-vdW-DF2": {"on_each_member's_sign": {"agree": 4, "disagree": 0}, "on_each_pair's_order": {"agree": 5, "disagree": 0, "too_close_to_tell": 1}, "mean_difference": -0.03, "mean_absolute_difference_as_percent_of_the_mean_size": 2.9, "mean_absolute_difference_in_changes_between_members_as_percent_of_their_mean_size": 24.7}, "optB88-vdW against rev-vdW-DF2": {"on_each_member's_sign": {"agree": 4, "disagree": 0}, "on_each_pair's_order": {"agree": 3, "disagree": 0, "too_close_to_tell": 3}, "mean_difference": 0.0175, "mean_absolute_difference_as_percent_of_the_mean_size": 3.6, "mean_absolute_difference_in_changes_between_members_as_percent_of_their_mean_size": 40.7}, "RPBE against rev-vdW-DF2": {"on_each_member's_sign": {"agree": 4, "disagree": 0}, "on_each_pair's_order": {"agree": 4, "disagree": 0, "too_close_to_tell": 2}, "mean_difference": 0.297, "mean_absolute_difference_as_percent_of_the_mean_size": 28.3, "mean_absolute_difference_in_changes_between_members_as_percent_of_their_mean_size": 45.7}}}]}